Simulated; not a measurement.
{"formula": "MnPtGa", "space_group": "P6_3/mmc", "property": "relaxed structure and ground state", "method": {"name": "r²SCAN+D3", "program": "dft", "in_general": "The crystal is relaxed with density functional theory in a plane-wave PAW code, using r²SCAN+D3, with spin. That is r²SCAN, a meta-GGA functional, with the D3(BJ) correction for dispersion forces. DFT starts from a learned potential's guess (PET-MAD or PET-OMat) where that lies near the starting structure, and from the starting structure too where the guess goes far. A few collinear magnetic orders are tried wherever a moment survives, and the relaxation keeps the starting symmetry unless such an order lowers it. All this is at 0 K, for perfectly ordered crystals, without zero-point energy, spin–orbit coupling or a Hubbard U. D3 adds an attraction between pairs of atoms, whose strength goes by their elements and their numbers of neighbours. It is used with Becke–Johnson damping and without its three-body term. D4 has one, but its pair terms differ too, since they depend on charges and have other fitted numbers. In the binding between layers, chains or molecules, that difference outweighed the triples in about half of 38 crystals that we compared. For some elements the pairs' strength can change abruptly with the number of neighbours, which put steps of up to 75 meV per atom in the energies of their measured crystals as we scaled the cells. Such steps turned up with Cr, Mn, Fe, Co, Ni, Ge, Mo, Tc, Ru, Pd, In, Sn, W, Re, Tl and Pb, though seldom with some of them.", "caveats": ["In our tests, without D3, r²SCAN made most magnetic metals' net moments too large, a few by over half. A weak moment can be several times too large, and even a large one may not be real."]}, "notes": ["In our tests, without D3, r²SCAN made most magnetic metals' net moments too large, a few by over half. A weak moment can be several times too large, and even a large one may not be real.", "The dispersion term of r²SCAN+D3 can change abruptly with an atom's number of neighbours. As we scaled measured crystals' cells, this put steps of up to 75 meV per atom in the energies of some with Mn. We didn't check this crystal or its elements' references for such a step. One could make its cell and energy wrong."], "structure": {"cell": {"a": 4.309, "c": 5.534}, "sites": [["Mn", "2a", 0, 0, 0], ["Pt", "2c", "1/3", "2/3", 0.25], ["Ga", "2d", "1/3", "2/3", 0.75]], "relaxed_in": "r²SCAN+D3", "starting_structure": "a measured one from the Crystallography Open Database", "before_relaxation": {"space_group": "P6_3/mmc", "cell": {"a": 4.328, "c": 5.576}, "sites": [["Mn", "2a", 0, 0, 0], ["Pt", "2c", "1/3", "2/3", 0.25], ["Ga", "2d", "1/3", "2/3", 0.75]]}}, "values": {"volume_Å3_per_atom": 14.83, "density_g_per_cm3": 11.93, "formation_energy_eV_per_atom": -0.66, "band_gap_eV": 0.0, "magnetic_order": "ferromagnetic", "net_spin_moment_μB_per_formula_unit": 4.05, "largest_atomic_spin_moment_μB": 4.0}, "measured": ["Measured at an unlisted temperature: a = 4.328 Å and c = 5.576 Å (Journal of the Less-Common Metals 99, 125, 1984; COD 1523336). The relaxed volume is 1.6% smaller."], "notes_on_the_results": {"notes": ["Relaxed MnPtGa: space group P6_3/mmc, 6 atoms in the primitive cell, 14.83 Å³ per atom, 11.93 g/cm³", "Neighbours: Mn has 2 Mn at 2.77 Å, 6 Pt at 2.85 Å and 6 Ga at 2.85 Å. Pt has 5 Ga (3 at 2.49 and 2 at 2.77 Å) and 6 Mn at 2.85 Å. Ga has 5 Pt (3 at 2.49 and 2 at 2.77 Å) and 6 Mn at 2.85 Å. The shortest Pt–Pt distance is 3.72 Å and Ga–Ga 3.72 Å.", "Formation energy: −0.660 eV per atom, from antiferromagnetic δ-Mn (space group Im-3m, not its usual form), fcc Pt (space group Fm-3m) and α-Ga (space group Cmce).", "Magnetism: ferromagnetic, with a net moment of 4.05 μB per formula unit (μ₀M = 1.060 T). The moments within atomic spheres, whose radii are about 0.4 of each atom's shortest bond and so grow with it, are Mn 4.00, Pt 0.13, Ga −0.06 μB.", "This is the lowest state found from six collinear starts. On the structure relaxed from parallel spins, rougher runs with fewer k-points give the states these energies in meV per Mn, by the share of Mn–Mn pairs that are opposed: parallel, 0; half at 2.77 Å and none at 4.31 Å, +36; all at 2.77 Å and none at 4.31 Å, +45; none at 2.77 Å and 2/3 at 4.31 Å, +62. With each relaxed and with the full k-points, the best other state of short period lies 42 meV per Mn higher. An order that turns over less often, as with two layers up and two down, or unevenly, as with one spin in four, lies closer to parallel spins, at +36 meV per Mn in the rougher runs, but isn't counted as the best other state. The list leaves out further states, from +101 up.", "Band gap (r²SCAN+D3): none, so it is a metal. The density of states at the Fermi level, averaged over about 0.1 eV, is 0.30 per eV per atom. Its spin polarisation is 2%, in favour of the majority spin."]}, "run_times": {"this_calculation": ["r²SCAN+D3 single point, 9 runs (spin-polarised): from 5 s (6 atoms, 108 k-points) to 20 s (12 atoms, 256 k-points, light settings) on 4 vCPUs (AMD EPYC), summing to 1.9 min.", "r²SCAN+D3 single point, 2 runs (12 atoms, spin-polarised): 11 s (480 k-points) and 31 s (256 k-points, light settings) on 16 vCPUs.", "r²SCAN+D3 relaxation, 4 runs (spin-polarised): from 6 s (6 atoms, 567 k-points, 5 steps) to 30 s (6 atoms, 1,296 k-points, 4 steps) on 16 vCPUs, summing to 70 s.", "r²SCAN+D3 single point with band energies (6 atoms, 1,296 k-points, bands at 201 k-points, spin-polarised): 8 s on 16 vCPUs (AMD EPYC).", "s-dftd3, D3 dispersion energies at several volumes (6 atoms): 1 s on 4 vCPUs (AMD EPYC).", "Together these used 39 vCPU-minutes."]}}